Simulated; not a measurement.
{"formula": "FeAl2O4", "space_group": "Fd-3m", "property": "the elastic constants, and the bulk, shear and Young's moduli", "method": {"name": "small strains, starting from the crystal as relaxed in r²SCAN", "program": "our DFT code", "run_in": "r²SCAN", "as_run": ["Our DFT code strained the relaxed crystal, in r²SCAN."], "in_general": "The cell is strained slightly along each independent direction, its atoms are relaxed, and the elastic constants are read from the stresses, in the ground state's own method and magnetic order. The moduli are Hill's means for a dense polycrystal at 0 K. They say how a perfect crystal gives at first, and nothing of when it yields or breaks. Our DFT code, VASP or ABINIT gives the forces and stresses, and our own scripts fit the constants to them. Outside our DFT code they also relax the atoms, and they correct VASP's stress for its cutoff."}, "notes": ["Our DFT code strained the relaxed crystal, in r²SCAN."], "structure": {"origin_choice": 2, "cell": {"a": 8.135}, "sites": [["Fe", "8a", 0.125, 0.125, 0.125], ["Al", "16d", 0.5, 0.5, 0.5], ["O", "32e", 0.2652, 0.2652, 0.2652]], "relaxed_in": "r²SCAN", "starting_structure": "a calculated one from the Materials Project"}, "values": {"bulk_modulus_in_GPa": 208, "shear_modulus_in_GPa": 84, "Young's_modulus_in_GPa": 222}, "notes_on_the_results": {"notes": ["Elastic constants in GPa (atoms relaxed under strains of about 1%, averaged over magnetic domains): C₁₁ = 277, C₁₂ = 174, C₄₄ = 116.", "A polycrystal, by Hill's mean: bulk modulus 208 GPa, shear modulus 83.9 GPa, Young's modulus 222 GPa, Poisson's ratio 0.32."]}, "run_times": {"this_calculation": ["Our DFT code, r²SCAN relaxation in a fixed cell for the elastic constants, 5 runs (14 atoms, 400 k-points, spin-polarised): from 40 s (1 step) to 4.5 min (6 steps) on 16 vCPUs, summing to 9.3 min."]}}